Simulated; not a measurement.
{"formula": "ZrFe4Sb", "space_group": "F-43m", "property": "magnetic ground state among collinear orders", "method": {"name": "r²SCAN", "program": "dft", "known_error": "On metals of V to Ni other than oxides and halides in our tests, it told rightly whether a magnet has a net moment or is an antiferromagnet in 82 of 96, made strong magnets' net moments 14% too large on average, and gave moments to 13 of 22 that have no magnetic order. Its competing phases and elements may have used any of our builds. Put on one zero, their energies agreed within 0.13 meV per atom in nine of ten, but about one magnetic run in fifty ended in another state."}, "notes": ["The moments are spins alone, and a site's is that within a sphere whose radius is about 0.4 of its atom's shortest bond.", "The values with spin–orbit coupling rest on a further run, with no atom moved and the spins started along c. All the others leave it out.", "Moments that are too large can reverse the polarisation's sign, as they do in iron.", "r²SCAN puts the magnetic metals Cr, Fe and Co too low in energy beside many of their compounds, so one that has been made can seem unstable, most of all where that element is among its competing phases.", "In our tests r²SCAN made most magnetic metals' net moments too large, a few by over half. A weak moment can be several times too large, and even a large one may not be real."], "caution": "Some of these results are doubtful; see the notes after them.", "structure": {"cell": {"a": 7.076}, "sites": [["Zr", "4a", 0, 0, 0], ["Fe", "16e", 0.6257, 0.6257, 0.6257], ["Sb", "4c", 0.25, 0.25, 0.25]], "relaxed_in": "r²SCAN", "starting_structure": "a calculated one from the Alexandria database"}, "values": {"magnetic_order": "ferrimagnetic", "kind_of_order_is_decided_in_this_method": true, "net_moment_μB_per_formula_unit": 9.01, "magnetisation_T": 1.19, "site_moments_μB": {"Zr": -0.75, "Fe": 2.67}, "spin_polarisation_at_fermi_level_percent": -88, "with_spin_orbit": {"sizes_of_spin_moments_μB": {"Zr": 0.74, "Fe": 2.67}, "net_spin_moment_μB_per_formula_unit": 9.04}, "without_it_on_the_same_k_points": {"sizes_of_spin_moments_μB": {"Zr": 0.74, "Fe": 2.67}, "net_spin_moment_μB_per_formula_unit": 9.04}, "list_of_orders": [{"order": "parallel spins on Fe with Zr opposed", "energy_meV_per_magnetic_atom": 0}, {"order": "spins opposed in none of the Fe–Fe pairs at 2.49 Å and half at 2.52 Å", "energy_meV_per_magnetic_atom": 150}, {"order": "spins opposed in half of the Fe–Fe pairs at 2.49 Å and none at 2.52 Å", "energy_meV_per_magnetic_atom": 207}, {"order": "spins opposed in none of the Fe–Fe pairs at 2.49 Å and 2/3 at 2.52 Å", "energy_meV_per_magnetic_atom": 218}]}, "ground_state": {"method": "r²SCAN", "program": "dft", "energy_above_hull_meV_per_atom": 130}, "notes_on_the_results": {"notes": ["By their coarse meshes of k-points, the list's energies can be several meV off.", "The polarisation is averaged over about 0.1 eV, and is negative since it favours the minority spin.", "This is the lowest state found from nine collinear starts. The list's distances and energies, per Fe, are from rougher runs with fewer k-points, on the structure relaxed from parallel spins. With the two compared states relaxed and with the full k-points, the best other state whose large spins aren't parallel lies 134 meV per Fe higher. The list leaves out further states, from +284 up.", "It isn't a half-metal: the majority spin has a gap of 0.06 eV, but the Fermi level lies 0.23 eV above it."]}}